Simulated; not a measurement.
{"formula": "Y2AuZn16", "space_group": "R3m", "property": "optical response and colour of a metal", "method": {"name": "r²SCAN", "program": "dft", "known_error": "In our tests on 21 metals, its reflectance near 633 nm missed the measured one by 4 percentage points in the median, but by 19 to 28 in copper, TiN and AuAl₂, and in an earlier test by 38 in VN."}, "notes": ["The spectrum is that of independent particles, without local fields or spin–orbit coupling. The free electrons' damping isn't calculated, but taken as 0.1 eV. The transitions between bands are smeared by 0.1 eV, and their lifetimes, which would smooth peaks and dips, are left out.", "A reflectance is a flat surface's at normal incidence, and the colour is that of its mirror reflection in daylight. They and ε are means over polarisations. The film is free-standing and has that mean ε, and the sunlight is AM1.5G. The sphere is far smaller than the wavelength, and a value for a range is a mean over photon energy. The dip is the lowest clear local minimum from 390 to 750 nm, and its place is only rough.", "The lowest plasmon is taken as the first energy at which ε₁ rises through zero with an ε₂ under 2, or under 5 if that zero is sharp. The strongest peak of energy loss can lie far higher. Over 8 eV ε₁ often grazes zero, so the plasmon can be many eV wide, and another zero could have counted. Its energy hasn't been tested against measurement."], "values": {"unscreened_plasma_energy_of_free_electrons_eV": 3.93, "least_unscreened_plasma_energy_over_polarisations_eV": 3.86, "polarisation_of_plasmon_and_onset": "none, as they are those of the mean ε", "lowest_plasmon_eV": 12.75, "interband_onset_eV": null, "reflectance_percent": {"450 nm": 63, "550 nm": 58, "633 nm": 55, "650 nm": 56}, "permittivity_at_633_nm": {"ε1": 0.99, "ε2": 22}, "dip_in_reflectance": {"wavelength_nm": 630, "reflectance_percent": 55}, "interband_ε2": {"0.5 eV": 129, "0.75 eV": 65, "1 eV": 41, "1.25 eV": 30, "1.5 eV": 27, "2 eV": 23, "3 eV": 21, "5 eV": 5.9}, "colour_CIELAB": {"L*": 80, "a*": 0, "b*": -5, "C*": 5}, "sunlight_absorbed_by_an_opaque_piece_percent": 35, "daylight_through_a_10_nm_film_percent": 17, "width_of_hyperbolic_range_eV": 0.0, "absorption_of_a_small_sphere_in_water_um2_per_um3": {"400 to 700 nm": 11, "700 to 1350 nm": 4.6}, "mean_interband_ε2_from_800_to_2500_nm": 51}, "structure": {"cell": {"a": 8.884, "c": 13.017}, "sites": [["Y", "3a", 0, 0, 0], ["Y", "3a", 0, 0, 0.325], ["Au", "3a", 0, 0, 0.5609], ["Zn", "3a", 0, 0, 0.7657], ["Zn", "9b", 0.1619, 0.8381, 0.1499], ["Zn", "9b", 0.1683, 0.8317, 0.4961], ["Zn", "9b", 0.171, 0.829, 0.8427], ["Zn", "18c", 0.0378, 0.3708, 0.3292]], "relaxed_in": "r²SCAN", "starting_structure": "a calculated one from the Alexandria database"}, "ground_state": {"method": "r²SCAN", "program": "dft", "energy_above_hull_meV_per_atom": 0, "magnetic_order": "none"}, "notes_on_the_results": {"notes": ["The free electrons' plasma energy is 3.93 eV (4.0 across c and 3.9 along c). The mean ε₁ first rises through zero at 1.92 eV, but with an ε₂ of 22 that is too damped to count as a plasmon. The lowest zero that is sharp, or has little loss, is the plasmon at 12.75 eV.", "Up to 8 eV, the mean ε₂ of the transitions between bands has a local peak of 27 at 2.5 eV. It is already over 1 at 0.3 eV, the lowest energy that is looked at, so no onset is given. A clear window, in which it stays under 1 just above the plasmon, is looked for only where the plasmon lies under 5 eV.", "At 633 nm, by axis, ε is 3.1 + 24i across c and −3.2 + 20i along c. Depending on the polarisation, it reflects 54% across c and 57% along c, a contrast of 2 points by the unrounded values.", "The absorption of a small sphere of it in water has no strong, clear peak between 0.5 and 5 eV, but rises to 66 μm² per μm³ by 5 eV. The sphere's plasmon needs ε₁ near −3.5 and a small ε₂.", "From 1.82 eV to 2.15 eV, ε₁ is negative for one polarisation and positive for another, and that is the widest of several such stretches. But to count as hyperbolic it has to be larger in size than ε₂ in both, and no such range is 0.05 eV wide. Within that stretch it comes nearest at 1.97 eV, where ε is 3.2 + 24i across c and −2.9 + 20i along c."]}, "run_times": {"this_property": ["r²SCAN single point with independent-particle optics (19 atoms, 200 k-points, 218 bands, k·p interpolation between the k-points): 3.3 min on 4 vCPUs (AMD EPYC)."]}}